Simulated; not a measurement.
{"formula": "Sb8Se9", "space_group": "R-3m", "property": "optical response and colour of a metal", "method": {"name": "r²SCAN+rVV10", "program": "dft", "known_error": "In our tests on 21 metals, its reflectance near 633 nm missed the measured one by 4 percentage points in the median, but by 19 to 28 in copper, TiN and AuAl₂, and in an earlier test by 38 in VN."}, "notes": ["The spectrum is that of independent particles, without local fields or spin–orbit coupling. The free electrons' damping isn't calculated, but taken as 0.1 eV. The transitions between bands are smeared by 0.1 eV, and their lifetimes, which would smooth peaks and dips, are left out.", "A reflectance is a flat surface's at normal incidence, and the colour is that of its mirror reflection in daylight. They and ε are means over polarisations. The film is free-standing and has that mean ε, and the sunlight is AM1.5G. The sphere is far smaller than the wavelength, and a value for a range is a mean over photon energy.", "Local fields would change ε most for light polarised perpendicular to its layers."], "caution": "Some of these results are doubtful; see the notes after them.", "structure": {"cell": {"a": 4.062, "c": 99.139}, "sites": [["Sb", "6c", 0, 0, 0.1152], ["Sb", "6c", 0, 0, 0.1748], ["Sb", "6c", 0, 0, 0.3521], ["Sb", "6c", 0, 0, 0.4111], ["Se", "3a", 0, 0, 0], ["Se", "6c", 0, 0, 0.0624], ["Se", "6c", 0, 0, 0.2368], ["Se", "6c", 0, 0, 0.2991], ["Se", "6c", 0, 0, 0.4641]], "relaxed_in": "r²SCAN+rVV10", "starting_structure": "a guess, made by putting other elements into another crystal's structure, and relaxing or resizing it with learned potentials"}, "values": {"unscreened_plasma_energy_of_free_electrons_eV": null, "polarisation_of_plasmon_and_onset": "none, as they are those of the mean ε", "lowest_plasmon_eV": null, "interband_onset_eV": null, "reflectance_percent": {"450 nm": 63, "550 nm": 59, "633 nm": 57, "650 nm": 56}, "permittivity_at_633_nm": {"ε1": 22, "ε2": 31}, "interband_ε2": {"0.5 eV": 9.3, "0.75 eV": 9.7, "1 eV": 12, "1.25 eV": 16, "1.5 eV": 20, "2 eV": 31, "3 eV": 26, "5 eV": 4.2}, "colour_CIELAB": {"L*": 81, "a*": -1, "b*": -3, "C*": 3}, "sunlight_absorbed_by_an_opaque_piece_percent": 45, "daylight_through_a_10_nm_film_percent": 11, "width_of_hyperbolic_range_eV": 0.0, "absorption_of_a_small_sphere_in_water_um2_per_um3": {"400 to 700 nm": 7.1, "700 to 1350 nm": 1.8}, "mean_interband_ε2_from_800_to_2500_nm": 13}, "ground_state": {"method": "r²SCAN+rVV10", "program": "dft", "energy_above_hull_meV_per_atom": 21, "magnetic_order": "none"}, "notes_on_the_results": {"notes": ["In this method it is a semimetal, whose few free carriers depend on how the Fermi level is smeared. Their plasma energy comes out about 0.4 eV (0.4 across c and 0.2 along c), which is too rough to count as a value, and the plasmon gets none either.", "Up to 8 eV, the mean ε₂ of the transitions between bands has a local peak of 38 at 2.4 eV. It is already over 1 at 0.3 eV, the lowest energy that is looked at, so no onset is given.", "At 633 nm, depending on the polarisation, it reflects 60% across c and 51% along c, a contrast of 9 points.", "The absorption of a small sphere of it in water has no strong, clear peak between 0.5 and 5 eV, but rises to 107 μm² per μm³ by 5 eV. The sphere's plasmon needs ε₁ near −3.5 and a small ε₂.", "From 6.94 eV to 7.61 eV, ε₁ is negative for one polarisation and positive for another, and that is the widest of several such stretches. But to count as hyperbolic it has to be larger in size than ε₂ in both, and no such range is 0.05 eV wide. Within that stretch it comes nearest at 7.22 eV, where ε is −0.75 + 2.5i across c and 0.66 + 2.1i along c.", "The remaining notes are on the crystal's structure and ground state.", "The ground state's bands, in r²SCAN+rVV10, touch or overlap only slightly, and that functional can close a real gap."]}, "run_times": {"this_property": ["r²SCAN+rVV10 single point with independent-particle optics (17 atoms, 169 k-points, 129 empty bands): 54 min on 16 vCPUs (AMD EPYC)."]}}